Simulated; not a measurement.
{"step": "CHCHCHCHCHCH* → CHCHCHCHCHC* + H*", "face": "γ-TiAl(110)", "about": "Part of a network of reactions for the thermal atomic layer deposition of TiAl on itself. The slab was cut from the crystal at rev-vdW-DF2's lattice (a = 2.808, c = 4.064 Å), and is 8.4 Å thick, with its lowest 57% of atoms held and Al outermost. Its indices are those of the usual four-atom cell, whose a is √2 times that one. In rev-vdW-DF2 it had the lowest surface energy, by only 1 to 3%, of 8 endings of 5 low-index faces that aren't polar, each in its smallest cell, at chemical potentials midway between those of the film's equilibria with its two neighbouring solids. In rev-vdW-DF2's tests of this slab with Cl, CO and an adatom, a finer k-mesh than the energies' moved an energy of adsorption by up to 0.02 eV (1.3%), a wider cell (where the site was the same) by 0.02 eV (1.4%), and more held layers by 0.09 eV (6.0%), where the percentages are of those energies' mean size. The film is taken to be this form of the crystal, though it may grow in another, or be amorphous. The clean slab has no moment in rev-vdW-DF2, but r²SCAN+rVV10 has a magnetic state that is 5 meV an atom lower, which isn't used.", "method": "Plane-wave PAW DFT in our DFT code. rev-vdW-DF2 made the structures and vibrations, from starts that learned potentials proposed, and r²SCAN+rVV10, optB88-vdW and RPBE are single points on those structures. optB88-vdW is close kin to rev-vdW-DF2, so their agreement shows little, and RPBE has no dispersion, so it binds large fragments too weakly. A star marks what is adsorbed. Each fragment is alone in its cell on a clean face, where a film that grows is crowded and rough. Energies are electronic, with no zero-point energy unless they say so. The slab is Al48Ti36, with its lowest 48 atoms held, in a cell of 1.37 nm² by 25 Å, with a dipole correction. Its k-mesh is 2×2 shifted for structures and 3×3 for energies, which are extrapolated from a Gaussian smearing of 0.2 eV. Each energy had a search for lower electronic states. rev-vdW-DF2's also tested for a magnet, and the other methods have spin only where it found one. Wavenumbers are with the slab held still, so by the reduced mass the stretch of a bond to one of its atoms is too low, by up to about half where that atom is much the lighter. Reactants and products are each at their lowest found, and apart, from runs that aren't among those timed here. Atoms count as bonded within 1.22 times the sum of their covalent radii plus 0.1 Å, and hollows of different stacking aren't told apart.", "search": "The learned potential PET-MAD began 18 scans and 40 guesses with the bonds half made, and refined the lowest, which it also tried at 24 other places. Another learned potential climbed from 32 copies of the lowest tops. DFT tried 3 of the lowest paths, and a lower one may exist. Moves between sites and conformers are taken to be faster than the step. One calculator jumped between all these structures, which is the likely cause of any warning on its trajectory's energy.", "known_errors": ["Against 15 barriers of small molecules on Ru, Rh, Ir and NiAl, derived from measurements (three are those of functionals that match molecular beams, one of them RPBE), the mean absolute error was 0.41 eV (46% of the mean size) in rev-vdW-DF2, 0.50 (55%) in r²SCAN+rVV10, 0.35 (39%) in optB88-vdW and 0.16 (18%) in RPBE. On average rev-vdW-DF2 put the 7 from the gas 0.56 eV (77%) too low, the 5 splittings on the surface 0.29 eV (31%) too low and the 3 recombinations 0.28 eV (22%) too high. In rev-vdW-DF2, 29 differences between them of over 0.2 eV (0.87 on average) were 58% off, and 86% had the right sign. So rev-vdW-DF2 missed our pass mark (0.2 eV and 25%, with differences under 50% off and 85% right in sign). RPBE met it. Trends between faces are barely tested. No measured case had a halogen, a precursor or a large ligand, or was on Mo or a silicide.", "A random 162 steps were searched again on PET-MAD alone, about three times as hard and from another seed. In rev-vdW-DF2 its top was over 0.1 eV lower (about 14% of a typical barrier) in 24, and that much higher in 11. Only 10 of the lower ones were converged saddles that lead to the products, and those were at most 0.5 eV lower.", "As a test of the program alone, VASP made r²SCAN+rVV10 single points on the same structures for 1099 steps of smaller fragments without spin. Its barriers differed from our DFT code's by a mean 0.004 eV (0.6% of their mean size), and by at most 0.03."], "outcome": "The top is a saddle that was converged on DFT's forces, with a negative curvature along its mode. DFT relaxations from its two sides gave the structures before and after it. Those could stop at 0.05 eV/Å, so either may be a shelf and no true minimum.", "top_above_the_reactants_eV": {"rev-vdW-DF2": 0.5, "r²SCAN+rVV10": 0.57, "optB88-vdW": 0.54, "RPBE": 0.6, "range": "0.10 eV, 18% of their mean size (0.07 eV without RPBE)"}, "reaction_energy_eV": {"rev-vdW-DF2": -0.6, "r²SCAN+rVV10": -0.65, "optB88-vdW": -0.62, "RPBE": -0.53, "range": "0.12 eV, 20% of their mean size (0.05 eV without RPBE)", "signs": "agree"}, "rates": {"about": "By transition-state theory, at kT/h over the highest in free energy of the top and the two sides, with no tunnelling, diffusion or count of equivalent paths. Where two fragments meet, a constant is per site, and is to be multiplied by both coverages. The adsorbate's atoms vibrate harmonically on a rigid slab, with imaginary modes and those under 50 cm⁻¹ raised to that, which understates the entropy of what is loosely bound.", "°C": [200, 300, 400], "forward": {"rev-vdW-DF2_zero_point_change_to_the_top_eV": -0.12, "rev-vdW-DF2_prefactor_over_the_top_at_300_°C_per_s": "6.4e+12", "log10_rate_constant_per_s": {"rev-vdW-DF2": [8.6, 9.4, 10.0], "r²SCAN+rVV10": [8.0, 8.9, 9.5], "optB88-vdW": [8.2, 9.1, 9.7], "RPBE": [7.7, 8.6, 9.3], "range": [0.9, 0.8, 0.7], "range_without_RPBE": [0.6, 0.5, 0.5]}}, "backward": {"rev-vdW-DF2_zero_point_change_to_the_top_eV": -0.02, "rev-vdW-DF2_prefactor_over_the_top_at_300_°C_per_s": "8.3e+12", "log10_rate_constant_per_s": {"rev-vdW-DF2": [1.4, 3.4, 4.9], "r²SCAN+rVV10": [0.2, 2.4, 4.0], "optB88-vdW": [0.8, 2.9, 4.4], "RPBE": [1.1, 3.2, 4.7], "range": [1.2, 1.0, 0.9], "range_without_RPBE": [1.2, 1.0, 0.9]}}}, "in_rev-vdW-DF2": {"apart": {"CHCHCHCHCHCH*": "C to 2 Al and 2 Ti (×2); C to 1 Al and 1 Ti; C to 1 Al; H to 1 Ti", "CHCHCHCHCHC*": "C to 2 Al and 2 Ti (×2); C to 1 Al (×2); C to 1 Al and 1 Ti", "H*": "H to 1 Al and 2 Ti"}, "along_the_path": {"before": {"eV_against_the_top_on_the_structures_mesh": -0.42, "parting_C11–H12_Å": 1.16, "bonded": "C to 2 Al and 1 Ti; C to 1 Al and 2 Ti; H to 1 Ti (×2); C to 1 Al (×2); C to 2 Al and 2 Ti"}, "top": {"eV_against_the_top_on_the_structures_mesh": 0.0, "parting_C11–H12_Å": 1.65, "bonded": "C to 2 Al and 1 Ti; C to 1 Al and 2 Ti; H to 1 Ti (×2); C to 1 Al (×2); C to 2 Al and 2 Ti"}, "after": {"eV_against_the_top_on_the_structures_mesh": -0.93, "parting_C11–H12_Å": 2.76, "bonded": "C to 2 Al and 1 Ti; C to 1 Al and 2 Ti; H to 1 Ti; C to 1 Al (×2); C to 2 Al and 2 Ti; H to 1 Al and 2 Ti"}}, "at_the_top": {"bonds_to_the_slab_Å": {"C1–Al(s)": [2.01, 2.1], "C1–Ti(s)": [2.37], "C3–Ti(s)": [2.27, 2.47], "C3–Al(s)": [2.3], "H4–Ti(s)": [1.89], "C5–Al(s)": [2.15], "C9–Al(s)": [2.32], "C11–Al(s)": [2.12, 2.27], "C11–Ti(s)": [2.13, 2.18], "H12–Ti(s)": [1.82]}, "own_bonds_Å": {"C1–C3": 1.5, "C3–H4": 1.15, "C3–C5": 1.51, "C5–C7": 1.42, "C7–C9": 1.4, "C9–C11": 1.47}, "bader_charge_e": -4.39, "bader_charges_e": {"C1": -1.32, "C3": -0.58, "C5": -0.4, "C7": -0.04, "C9": -0.25, "C11": -1.43}, "work_function_eV": {"clean": 4.29, "with_it": 3.86}, "d_band_centre_of_the_bonded_atoms_when_clean_eV": 1.13, "largest_move_of_a_slab_atom_Å": 0.69, "wavenumbers_cm-1": "1011i 151 183 245 265 299 323 368 380 419 479 495 528 551 704 741 753 772 879 901 973 1033 1061 1100 1131 1191 1303 1358 1383 1426 1477 2295 2942 2965 3021 3056", "structure_Å": "C1 0.00 0.00 0.87; H2 0.12 -0.52 1.84; C3 1.06 1.04 0.67; H4 0.57 2.07 0.49; C5 1.96 1.37 1.83; H6 2.14 0.55 2.54; C7 1.99 2.68 2.38; H8 2.43 2.78 3.38; C9 1.60 3.88 1.76; H10 1.63 4.78 2.39; C11 1.13 4.02 0.38; H12 0.61 5.59 0.44; Ti(s) 1.16 -0.26 -1.18; Al(s) -0.94 -1.62 -0.08; Al(s) -1.60 1.09 0.31; Ti(s) 1.10 2.59 -1.25; Al(s) 3.31 1.09 0.18; Al(s) 3.22 4.01 0.11; Ti(s) 1.07 5.32 -1.31; Al(s) -1.12 3.92 0.05"}}, "run_times": ["a search for a fragment's poses with the learned potential PET-MAD (96 atoms): 882 s on 16 vCPUs (Intel Xeon).", "a search for a step's saddles with the learned potential PET-MAD (96 atoms): 893 s on 16 vCPUs (Intel Xeon).", "rev-vdW-DF2 search for a saddle and its ends in our DFT code, with the learned potential PET-MAD choosing the steps (96 atoms): 1,053 s on 16 vCPUs (AMD EPYC).", "rev-vdW-DF2 relaxation of a slab in our DFT code (84 atoms): 24 s on 16 vCPUs (AMD EPYC).", "rev-vdW-DF2 single point on a slab in our DFT code, with a search for lower electronic states, 3 runs (84 to 96 atoms): 22 to 539 s each on 16 vCPUs (AMD EPYC, Intel Xeon).", "r²SCAN+rVV10 single point on a slab in our DFT code, with a search for lower electronic states, 2 runs (84 to 96 atoms): 85 to 230 s each on 16 vCPUs (AMD EPYC, Intel Xeon).", "optB88-vdW single point on a slab in our DFT code, with a search for lower electronic states, 2 runs (84 to 96 atoms): 35 to 53 s each on 16 vCPUs (AMD EPYC).", "RPBE single point on a slab in our DFT code, with a search for lower electronic states, 2 runs (84 to 96 atoms): 26 to 54 s each on 16 vCPUs (AMD EPYC).", "searches for saddles and their ends with a learned potential, and not DFT (96 atoms): 8 s on one shared H100.", "rev-vdW-DF2 force constants of an adsorbate by finite differences in our DFT code, 2 runs (96 atoms): 542 to 1,447 s each on 16 vCPUs (AMD EPYC, Intel Xeon)."]}